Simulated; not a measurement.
{"formula": "La3MgAlS7", "space_group": "P6_3", "property": "surface energy and band edges", "of": {"face": "(1 1 -2 1)", "terminations": ["S, with S at 0.47 Å, Mg (out of MgS) at 0.73 Å and S at 0.92 Å beneath it as cut", "S (out of MgS), with S at 0.52 Å and La at 1.05 Å beneath it as cut"]}, "method": {"name": "r²SCAN on a slab", "program": "dft"}, "notes": ["The cut isn't flat, but goes round some atoms.", "The cut breaks 12.7 La–S (2.87 to 3.58 Å), 2.1 Mg–S (2.57 to 2.62 Å) and 0.7 Al–S (2.25 Å) bonds per nm², for the two new faces together.", "The slab's two sides differ, so its energy and stress are their means, and any pair of numbers is in the order of the terminations.", "The slab is bare and stoichiometric. A learned potential (PET-OMat) chose its cut.", "The remaining notes are on the crystal's structure and ground state.", "The gap in r²SCAN is typically 20 to 30% too narrow, by our tests."], "caution": "Some of these results are doubtful; see the notes after them.", "structure": {"cell": {"a": 10.251, "c": 6.116}, "sites": [["La", "6c", 0.1396, 0.376, 0], ["Mg", "2a", 0, 0, 0.2909], ["Al", "2b", "1/3", "2/3", 0.4201], ["S", "2b", "1/3", "2/3", 0.7834], ["S", "6c", 0.0886, 0.234, 0.5473], ["S", "6c", 0.1031, 0.5833, 0.2743]], "relaxed_in": "r²SCAN", "starting_structure": "a calculated one from the Materials Project", "slab": {"atoms": 120, "thickness_A": 19.6, "surface_cell": {"a": 11.94, "b": 11.94, "gamma": 96.1}}}, "values": {"mean_surface_energy_J_per_m2": null, "ionisation_energy_eV": null, "electron_affinity_eV": null}, "ground_state": {"method": "r²SCAN", "program": "dft", "energy_above_hull_meV_per_atom": 0, "magnetic_order": "none"}, "notes_on_the_results": {"notes": ["As cut, the slab has an electric field inside, from a polar cut or from charge that passes between its sides, and it wasn't relaxed. Another termination of this face needn't have one. Such a field tilts a slab's levels, and makes its energy depend on its thickness. So its figures are unreliable, and none is given as a value."], "on_the_method": {"known_error": "None applies, since it gives no value."}}, "run_times": {"this_property": ["The learned potential PET-OMat, first guess at the structure, which DFT may not use (24 atoms): 8 s on 4 vCPUs (Intel Xeon).", "The learned potential PET-OMat, screening and relaxations of candidate slabs, 5 runs (at most 128 atoms): from 66 s (1 face) to 11 min (13 faces) on 16 vCPUs, summing to 18 min.", "r²SCAN relaxation in a fixed cell (48 atoms, 3 k-points, cell with vacuum, 5 steps): 2.5 min on 4 vCPUs (Intel Xeon Platinum 8488C).", "r²SCAN relaxation in a fixed cell, 4 runs (cell with vacuum): from 34 s (48 atoms, 6 k-points, 5 steps) to 61 s (72 atoms, 6 k-points, 6 steps) on 16 vCPUs (AMD EPYC), summing to 3.4 min.", "r²SCAN relaxation in a fixed cell (48 atoms, 6 k-points, cell with vacuum, 5 steps): 5 s on one H100 GPU.", "r²SCAN single point, 8 runs: from 18 s (24 atoms, 16 k-points) to 89 s (48 atoms, 8 k-points, cell with vacuum) on 4 vCPUs, summing to 6.5 min.", "r²SCAN single point, 12 runs: from 21 s (48 atoms, 4 k-points, cell with vacuum) to 12 min (120 atoms, 25 k-points, cell with vacuum) on 16 vCPUs (AMD EPYC), summing to 25 min.", "r²SCAN single point with band energies, 3 runs (72 atoms, 8 k-points, bands at 14 k-points, cell with vacuum): 1.7 to 2.4 min each on 16 vCPUs (AMD EPYC), summing to 6.0 min.", "r²SCAN single point with band energies, 2 runs (24 atoms, bands at 1 k-point): 19 s (16 k-points) and 25 s (36 k-points) on 4 vCPUs (AMD EPYC).", "HSE06 single point with band energies (24 atoms, 36 k-points, bands at 1 k-point): 58 s on 32 vCPUs (AMD EPYC).", "HSE06 single point, 3 runs (48 atoms, cell with vacuum): from 9.0 min (2 k-points) to 17 min (4 k-points) on 16 vCPUs (AMD EPYC), summing to 43 min.", "Together these used 27 vCPU-hours and 5 s of an H100.", "These runs were for 6 cuts of its faces together."]}}